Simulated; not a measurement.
{"formula": "Cs(C2HO4)(C2H2O4)·2H2O", "space_group": "P-1", "property": "surface energy and band edges", "of": {"face": "(-1 2 1)", "termination": "O, with O at 0.22 Å and H at 0.35 Å beneath it as cut"}, "method": {"name": "r²SCAN+rVV10 on a slab, with HSE06 for the band edges that are marked so", "program": "dft", "known_error": "In our tests on ten faces, ionisation energies were on average 0.4 eV off in HSE06 and 0.8 in r²SCAN, and up to 1.1 and 1.7 too low (MgO), and seven faces' affinities 0.3 and 0.4 eV off on average, and up to 0.9 and 1.2; the surface energy is untested."}, "notes": ["The band edges are the crystal's own, and leave out the face's states in the gap.", "The cut breaks 8.0 Cs–O (3.04 to 3.30 Å) bonds per nm², besides 2.7 H···O (1.74 to 1.76 Å) hydrogen bonds, for the two new faces together.", "The slab is bare and stoichiometric. A learned potential (PET-OMat) chose its cut and starting positions, from which r²SCAN+rVV10 relaxed it, with its middle held. A reconstruction may have been missed.", "The remaining notes are on the crystal's structure and ground state.", "The gap in r²SCAN+rVV10 is typically 20 to 30% too narrow, by our tests."], "caution": "Some of these results are doubtful; see the notes after them.", "structure": {"cell": {"a": 5.985, "b": 7.366, "c": 10.593, "alpha": 95.98, "beta": 99.09, "gamma": 92.56}, "sites": [["Cs", "2i", 0.1682, 0.1547, 0.2831], ["H", "2i", 0.0787, 0.3109, 0.9206], ["H", "2i", 0.1483, 0.7943, 0.0673], ["H", "2i", 0.159, 0.6533, 0.2477], ["H", "2i", 0.2469, 0.213, 0.616], ["H", "2i", 0.273, 0.0015, 0.5799], ["H", "2i", 0.3291, 0.575, 0.7696], ["H", "2i", 0.3606, 0.0808, 0.765], ["C", "2i", 0.2577, 0.6825, 0.4342], ["C", "2i", 0.2762, 0.5755, 0.5537], ["C", "2i", 0.4102, 0.994, 0.9391], ["C", "2i", 0.4963, 0.4505, 0.0603], ["O", "2i", 0.0658, 0.7404, 0.1281], ["O", "2i", 0.193, 0.5799, 0.3254], ["O", "2i", 0.228, 0.9094, 0.9324], ["O", "2i", 0.2264, 0.0912, 0.6445], ["O", "2i", 0.2577, 0.4057, 0.5352], ["O", "2i", 0.3019, 0.8475, 0.4451], ["O", "2i", 0.3107, 0.6754, 0.66], ["O", "2i", 0.3295, 0.5026, 0.8512], ["O", "2i", 0.3394, 0.3409, 0.0656], ["O", "2i", 0.4795, 0.0811, 0.851]], "relaxed_in": "r²SCAN+rVV10", "starting_structure": "a measured one from the Crystallography Open Database", "slab": {"atoms": 264, "thickness_A": 18.3, "surface_cell": {"a": 11.31, "b": 13.77, "gamma": 105.5}}}, "values": {"surface_energy_J_per_m2": 0.26, "ionisation_energy_eV": 6.92, "electron_affinity_eV": 3.38, "ionisation_energy_hse06_eV": 7.77, "electron_affinity_hse06_eV": 2.9, "gap_at_face_eV": 3.08, "filled_surface_states_above_valence_top_eV": 0.46, "tensile_surface_stress_averaged_over_directions_N_per_m": 0.2, "outer_atoms_move_out_from_slab_middle_A": {"O": -0.05}}, "ground_state": {"method": "r²SCAN+rVV10", "program": "dft", "energy_above_hull_meV_per_atom": 53, "magnetic_order": "none"}, "notes_on_the_results": {"notes": ["Relaxing forms new H–O bonds of 1.09 Å.", "It moves H atoms by up to 1.0 Å, so the values are of a face that has rearranged, and may no longer end as it was cut.", "The remaining notes are on the crystal's structure and ground state.", "Its volume ends 7% smaller than in the measured structure from which it began."]}, "run_times": {"this_property": ["The learned potential PET-OMat, first guess at the structure, which DFT may not use (44 atoms): 16 s on 4 vCPUs (AMD EPYC).", "The learned potential PET-OMat, screening and relaxations of candidate slabs, 5 runs: from 6 s (at most 128 atoms) to 27 min (at most 200 atoms, 11 faces) on 16 vCPUs, summing to 52 min.", "r²SCAN+rVV10 relaxation in a fixed cell, 9 runs (cell with vacuum): from 56 s (88 atoms, 6 k-points, 10 steps) to 4.0 min (264 atoms, 4 k-points, 8 steps) on 16 vCPUs (Intel Xeon), summing to 17 min.", "r²SCAN+rVV10 single point, 17 runs: from 10 s (44 atoms, 30 k-points) to 2.0 min (132 atoms, 6 k-points, cell with vacuum) on 16 vCPUs, summing to 12 min.", "r²SCAN+rVV10 single point with band energies, 6 runs: from 7 s (44 atoms, 18 k-points, bands at 1 k-point) to 4.0 min (264 atoms, 4 k-points, bands at 14 k-points, cell with vacuum) on 16 vCPUs (Intel Xeon), summing to 9.0 min.", "HSE06 single point with band energies (44 atoms, 12 k-points, bands at 1 k-point): 23 s on 16 vCPUs (Intel Xeon).", "HSE06 single point, 4 runs (cell with vacuum): from 86 s (88 atoms, 4 k-points) to 3.4 min (176 atoms, 2 k-points) on 16 vCPUs (Intel Xeon), summing to 8.4 min.", "Together these used 27 vCPU-hours.", "These runs were for 5 cuts of its faces together."]}}